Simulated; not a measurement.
{"material": "amorphous Zn₆₂In₁₇Ge₁₅Ga₆ oxide", "nominal_atomic_percent": {"Ga": 2.65, "Ge": 6.62, "In": 7.51, "O": 55.85, "Zn": 27.37}, "how_its_cells_were_made": "The learned potential PET-MAD-S 1.6 cooled 6 melts of about 99 atoms (starting temperature 2400 to 3000 K) at 53 to 67 K/ps, with its pressure corrected to DFT's, to 45% of their starting temperature, and then to 300 K in a few ps. VASP, in r²SCAN+rVV10 without spin, then relaxed each glass's atoms and volume at 0 K. Springs kept the hot anions from pairing. So fast a quench leaves more disorder than a real glass has, and the composition may really crystallise or unmix.", "cell": "Number 1 of 6. One cell's values scatter about the glass's.", "atoms_in_the_cell": {"Ga": 3, "Ge": 7, "In": 7, "O": 56, "Zn": 27}, "structure": {"method": "A learned potential's quench, last relaxed in r²SCAN+rVV10 by our DFT code.", "cubic_cell_side_angstrom": 10.668, "positions_angstrom": {"Ga": [[8.09, 10.41, 5.52], [6.83, 7.41, 2.13], [3.27, 10.62, 5.42]], "Ge": [[9.93, 5.35, 4.96], [8.64, 4.87, 2.15], [8.83, 9.62, 3.03], [7.56, 7.99, 8.72], [1.32, 0.23, 2.86], [4.94, 4.16, 0.85], [7.54, 3.78, 6.08]], "In": [[2.24, 5.61, 4.36], [10.59, 6.04, 10.17], [10.67, 2.04, 5.62], [6.11, 2.16, 9.0], [9.65, 9.28, 10.64], [3.59, 2.87, 3.55], [9.41, 2.83, 9.22]], "O": [[1.83, 1.04, 6.2], [6.53, 6.93, 9.61], [2.31, 0.72, 8.89], [0.79, 4.4, 5.33], [2.66, 4.02, 7.68], [1.79, 5.18, 10.66], [10.59, 9.48, 3.35], [8.63, 8.09, 2.06], [7.3, 5.73, 1.39], [4.8, 2.6, 7.48], [6.56, 5.26, 5.96], [1.21, 10.31, 1.16], [4.54, 5.85, 0.66], [7.85, 0.37, 3.76], [9.25, 6.3, 6.26], [4.24, 1.37, 4.76], [0.33, 6.66, 4.14], [6.16, 3.77, 10.34], [0.2, 1.52, 3.47], [7.62, 3.15, 7.69], [1.03, 8.7, 6.78], [3.63, 3.07, 0.42], [5.82, 1.05, 1.94], [7.64, 9.54, 9.56], [4.0, 6.42, 7.99], [9.07, 4.76, 9.7], [4.91, 9.48, 4.67], [3.34, 8.52, 9.97], [2.67, 1.41, 2.31], [2.88, 7.35, 5.22], [7.03, 8.11, 7.06], [10.19, 5.4, 1.6], [0.15, 2.43, 0.31], [2.35, 4.38, 2.65], [9.26, 7.62, 9.0], [0.08, 2.7, 7.69], [8.55, 5.54, 3.79], [5.97, 6.94, 3.72], [7.95, 1.45, 9.71], [3.78, 9.68, 7.05], [5.11, 0.55, 10.01], [6.78, 0.2, 6.74], [8.38, 3.15, 2.13], [5.34, 3.8, 2.56], [0.86, 6.12, 8.26], [2.73, 7.57, 2.44], [0.37, 7.83, 0.55], [10.34, 10.55, 9.15], [9.52, 0.4, 6.46], [8.29, 8.77, 4.65], [3.95, 4.49, 4.95], [9.17, 3.65, 5.4], [2.26, 9.93, 4.03], [6.06, 8.99, 1.67], [8.88, 10.62, 1.44], [6.66, 2.81, 4.88]], "Zn": [[9.69, 1.76, 1.8], [0.8, 4.44, 7.35], [4.62, 7.15, 9.77], [5.65, 5.08, 4.14], [7.52, 7.04, 5.38], [5.63, 1.63, 6.03], [8.53, 0.26, 8.26], [4.14, 7.94, 3.77], [2.75, 5.99, 1.44], [2.23, 8.63, 0.85], [4.38, 4.64, 6.9], [7.32, 5.26, 10.06], [0.91, 10.49, 7.58], [6.89, 2.25, 3.01], [6.68, 10.5, 0.45], [3.78, 10.14, 9.04], [1.09, 8.48, 4.8], [4.12, 1.23, 0.92], [10.49, 7.27, 2.37], [2.66, 5.44, 9.0], [1.68, 3.45, 0.98], [5.73, 10.27, 3.18], [5.59, 9.25, 6.51], [1.05, 0.87, 10.28], [2.87, 7.8, 7.13], [2.8, 2.14, 7.7], [10.39, 7.42, 7.35]]}}, "density": {"method": "The volume that VASP's r²SCAN+rVV10 gave after the learned potential's quench.", "known_error": "It was 4% from the measured density (root mean square) in 45 oxide glasses and dense films.", "g_per_cm3": 5.72}, "thermal_conductivity": {"method": "Calculated by the harmonic theory of Allen and Feldman, in r²SCAN+rVV10 without spin, by our plane-wave PAW DFT code. That relaxed the cell's atoms again at its volume, to 0.003 eV/Å, and found its force constants by perturbation theory, at 500 eV and Γ. They were interpolated to 4×4×4 wavevectors, with the long-ranged forces of the Born charges. A mode's diffusivity sums its couplings to the others by the heat flux, and we gave that sum's delta function a Gaussian's standard deviation of 0.96 meV, which is four spacings of the lower half of the modes. The modes have Bose–Einstein statistics, and the structure is frozen at every temperature. Anharmonicity, the long free paths of sound waves, any electrons' heat and a film's interfaces are left out.", "known_error": "It usually reads low, and it failed its check on films. For about 55 bulk oxide glasses at room temperature, it gave a median 0.8 of the measured value, and 0.65 to 1.1 for eight in ten. About a quarter of those were measured as diffusivities, which we multiplied by our own heat capacities. For 19 oxide and nitride films the median was 0.8 too, but that range was 0.5 to 1.6, and it predicted the changes between one laboratory's films no better than assuming none. In–Zn and In–Ga–Zn oxides read 0.45 to 0.75, and no oxide of Hf or Zr could be checked. Other temperatures are nearly unchecked, and the cold values can be much lower still, as Si₃N₄'s was at 100 K.", "at_300_k_w_per_m_k": 0.747, "along_x_y_and_z_at_300_k_w_per_m_k": [0.726, 0.772, 0.745], "by_temperature_w_per_m_k": {"100 K": 0.454, "150 K": 0.576, "200 K": 0.656, "250 K": 0.71, "300 K": 0.747, "400 K": 0.793, "500 K": 0.817, "600 K": 0.832}}, "dielectric_response": {"method": "Perturbation theory in r²SCAN+rVV10 by our DFT code, on a shifted 2×2×2 mesh, with the ions' part from the harmonic modes at Γ. One soft mode can dominate that part in a cell.", "known_error": "These weren't themselves checked against measurements. In 356 oxide cells both constants were a median 2% above those of a method in VASP, whose static constant erred by about 25% against measured oxides. That one was 1.6 to 1.8 times too high for five of nine films with much La or Zr, and only 0.4 to 0.6 of the four highest measured constants, those of Nb₂O₅, SrTa₂O₆, LaLuO₃ and a bismuth borate.", "electronic_dielectric_constant": 4.05, "static_dielectric_constant": 12.8, "mean_born_charges_e": {"Ga": 2.87, "Ge": 3.4, "In": 3.23, "O": -2.01, "Zn": 2.14}}, "run_times": ["r²SCAN+rVV10 relaxation, perturbation theory with a field and Allen–Feldman sums in our DFT code (100 atoms): 748 s on 16 vCPUs (AMD EPYC)."]}